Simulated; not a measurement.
{"formula": "Fe2NiPd6", "space_group": "Fmmm", "property": "relaxed structure and formation energy", "method": {"name": "r²SCAN", "program": "dft", "known_error": "On magnetic metals in our tests, it missed measured formation enthalpies by 0.08 eV per atom and volumes by 2% on average. Its competing phases and elements may have used any of our builds. Put on one zero, their energies agreed within 0.13 meV per atom in nine of ten, but about one magnetic run in fifty ended in another state."}, "notes": ["A learned potential took the relaxation's first steps, and DFT finished it. No distortion of lower symmetry was looked for, except any that an order of spins or orbitals brings, so the crystal may be unstable against one.", "The hull is built from a list of measured and predicted phases of these elements, in the same method. Most of those were relaxed by a learned potential and then loosely by DFT, which in a few left the potential's cell as it was.", "In our tests the cohesive energies of 22 transition metals missed by 0.4 eV per atom on average, and a compound carries its elements' errors in proportion.", "The states at the Fermi level are averaged over about 0.1 eV.", "A label such as Pd1 counts that element's sites, in the structure's order.", "The formation energy is relative to ferromagnetic bcc Fe, ferromagnetic fcc Ni and fcc Pd (ferromagnetic in r²SCAN, unlike the real metal; the moments lower that metal by about 10 meV per Pd atom).", "Our list of phases has no other structure of this formula, so none was compared.", "r²SCAN puts the magnetic metals Cr, Fe and Co too low in energy beside many of their compounds, so one that has been made can seem unstable, most of all where that element is among its competing phases. In our tests, the formation energies of CoSb, Co₂P, Zr₂Co, HfCo₂, FeGe, FeSi and Cr₃Si lay about 0.1 to 0.2 eV per atom above measured ones, but those of Pt's alloys with Cr or Fe (CrPt₃, FePt, FePt₃ and Fe₃Pt) lay about as far below.", "r²SCAN can give a metal moments that are too large, or that the real one lacks, and can choose the wrong order."], "structure": {"cell": {"a": 3.915, "b": 10.901, "c": 11.785}, "sites": [["Fe", "8i", 0, 0, 0.3429], ["Ni", "4a", 0, 0, 0], ["Pd", "8h", 0, 0.3398, 0], ["Pd", "16m", 0, 0.1543, 0.1684]], "relaxed_in": "r²SCAN", "before_relaxation": {"source": "a calculated one from the Alexandria database", "space_group": "Fmmm", "cell": {"a": 3.938, "b": 11.112, "c": 11.819}, "sites": [["Fe", "8i", 0, 0, 0.3424], ["Ni", "4a", 0, 0, 0], ["Pd", "8h", 0, 0.3396, 0], ["Pd", "16m", 0, 0.1548, 0.1683]]}}, "values": {"formation_energy_eV_per_atom": -0.156, "energy_above_hull_meV_per_atom": 0, "cohesive_energy_eV_per_atom": 4.44, "band_gap_eV": 0.0, "states_at_fermi_level_per_eV_per_atom": 0.51, "unenhanced_sommerfeld_coefficient_mJ_per_K2_per_mol_of_atoms": 1.2, "density_g_per_cm3": 10.68, "volume_Å3_per_atom": 13.97, "magnetic_order": "ferromagnetic", "kind_of_order_is_decided_in_this_method": true, "net_moment_μB_per_formula_unit": 9.41, "dimensions_of_bonding": 3, "is_polar": false, "nearest_neighbours_Å": {"Fe–Pd": 2.54, "Ni–Pd": 2.6}, "neighbours": {"Fe": "8 Pd (2 at 2.54, 4 at 2.58 and 2 at 2.66 Å), 2 Ni at 2.69 Å and 2 Fe at 2.94 Å [cuboctahedron]", "Ni": "8 Pd (4 at 2.60 and 4 at 2.62 Å) and 4 Fe at 2.69 Å [cuboctahedron]", "Pd1": "2 Fe at 2.54 Å, 2 Ni at 2.62 Å and 8 Pd (2 at 2.77, 4 at 2.79 and 2 at 2.83 Å) [cuboctahedron]", "Pd2": "3 Fe (2 at 2.58 and 1 at 2.66 Å), 1 Ni at 2.60 Å and 8 Pd at 2.74 to 2.86 Å [cuboctahedron]"}, "shortest_distances_of_other_pairs_Å": {"Ni–Ni": 3.92}, "lowest_mixture_of_other_formulas": [{"formula": "Fe2Pd7", "space_group": "Fmmm", "share_of_atoms": 0.8, "formation_energy_eV_per_atom": -0.157, "structure_is_by_analogy": true}, {"formula": "FeNi3", "space_group": "Pm-3m", "share_of_atoms": 0.133, "formation_energy_eV_per_atom": -0.13, "structure_is_from": "the Materials Project"}, {"formula": "FeNiPd4", "space_group": "Cmmm", "share_of_atoms": 0.067, "formation_energy_eV_per_atom": -0.137, "structure_is_by_analogy": true}], "energy_above_that_mixture_meV_per_atom": -3}, "notes_on_the_results": {"notes": ["The relaxed crystal is itself among the listed phases, one from Alexandria."]}, "run_times": {"relaxation_and_ground_state": ["The learned potential PET-OMat, first guess at the structure, which DFT may not use (9 atoms): 11 s on 4 vCPUs (AMD EPYC).", "r²SCAN single point, 6 runs (9 atoms): from 10 s (81 k-points, spin-polarised) to 59 s (324 k-points, spin-polarised, light settings) on 4 vCPUs (AMD EPYC), summing to 2.5 min.", "r²SCAN single point, 12 runs (spin-polarised): from 11 s (18 atoms, 162 k-points, light settings) to 85 s (36 atoms, 216 k-points) on 16 vCPUs (AMD EPYC), summing to 6.5 min.", "r²SCAN relaxation, 5 runs (spin-polarised): from 18 s (9 atoms, 375 k-points, 6 steps) to 1.9 min (36 atoms, 216 k-points, 4 steps) on 16 vCPUs (AMD EPYC), summing to 3.6 min.", "r²SCAN single point (9 atoms, 324 k-points, spin-polarised, light settings): 65 s on 4 vCPUs (AMD EPYC).", "r²SCAN single point with band energies (9 atoms, 648 k-points, bands at 259 k-points, spin-polarised): 22 s on 16 vCPUs (AMD EPYC).", "Together these used 3.0 vCPU-hours."]}}